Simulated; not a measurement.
{"formula": "Mg14FeCrO16", "space_group": "Pmmm", "property": "dielectric response", "method": {"name": "r²SCAN+U (U = 2.5 eV on Fe and 1 eV on Cr) finite displacements for the vibrations and the Born charges, by forces and Berry phases, and HSE06 perturbation theory for the electronic permittivity, at 0 K, in its magnetic order", "program": "dft", "known_error": "In our tests of this method on magnetic insulators in which HSE06 gave a value, most of them with a U, the electronic permittivity was typically 5% from the measured one (12 crystals, whose mean errors reached 10%), and the static one typically 7% (15, many measured at room temperature, whose mean errors reached 21%)."}, "notes": ["Perturbation theory here doesn't take r²SCAN with spin, so the electronic permittivity is HSE06's, on the same structure.", "But for a few atoms, the crystal's cell is nearly 16 copies of a smaller one. The smaller cell's bands and phonon branches are folded into this one's zone, so a gap may be direct, or a state or mode lie at Γ, only by that folding.", "The indices and the reflectance, at normal incidence, hold well below the gap and above the vibrations, and the polarisability is by Clausius and Mossotti's relation. A single permittivity is a mean over directions, and the single index and the reflectance follow from the mean electronic permittivity. The principal indices are listed lowest first, and the birefringence is their spread.", "Tensors have x along a and y in the plane of a and b, and a Born tensor is that of the atom at its site's listed position, with a row for each direction of the field. An element's sites are numbered in the structure's order.", "The listed frequencies are harmonic, at Γ and transverse, with each degenerate set given once. Stability away from Γ wasn't calculated.", "The remaining notes are on the crystal's structure and ground state.", "In our tests on oxides, the gap in r²SCAN with a U missed measured ones by 0.5 eV on average, and was about as often too wide as too narrow.", "r²SCAN+U can choose the wrong magnetic order, or give one to a crystal that really has none."], "caution": "Some of these results are doubtful; see the notes after them.", "values": {"static_permittivity": 10.5, "electronic_permittivity": 3.21, "ionic_permittivity": 7.29, "refractive_index": 1.79, "principal_refractive_indices": [1.787, 1.794, 1.798], "birefringence": 0.011, "reflectance_below_the_gap": 0.081, "electronic_polarisability_Å3_per_formula_unit": 30.7, "static_permittivity_tensor": [[9.9, 0, 0], [0, 9.86, 0], [0, 0, 11.7]], "electronic_permittivity_tensor": [[3.23, 0, 0], [0, 3.22, 0], [0, 0, 3.19]], "born_charges_e": [{"site": "Mg1", "mean": 2.03, "tensor": [[1.96, 0, 0], [0, 1.97, 0], [0, 0, 2.16]]}, {"site": "Mg2", "mean": 1.99, "tensor": [[1.95, 0, 0], [0, 1.96, 0], [0, 0, 2.06]]}, {"site": "Mg3", "mean": 2.03, "tensor": [[2.0, 0, 0], [0, 2.0, 0], [0, 0, 2.08]]}, {"site": "Mg4", "mean": 1.98, "tensor": [[2.02, 0, 0], [0, 2.03, 0], [0, 0, 1.9]]}, {"site": "Mg5", "mean": 2.0, "tensor": [[2.0, 0, 0], [0, 2.0, 0], [0, 0, 2.01]]}, {"site": "Mg6", "mean": 2.0, "tensor": [[2.03, 0, 0], [0, 1.95, 0], [0, 0, 2.04]]}, {"site": "Mg7", "mean": 2.01, "tensor": [[1.97, 0, 0], [0, 2.03, 0.03], [0, 0.02, 2.03]]}, {"site": "Fe", "mean": 2.2, "tensor": [[2.56, 0, 0], [0, 2.12, 0], [0, 0, 1.92]]}, {"site": "Cr", "mean": 2.03, "tensor": [[2.06, 0, 0], [0, 2.24, 0], [0, 0, 1.8]]}, {"site": "O1", "mean": -2.03, "tensor": [[-1.99, 0, 0], [0, -1.99, 0], [0, 0, -2.11]]}, {"site": "O2", "mean": -2.13, "tensor": [[-2.69, 0, 0], [0, -1.92, 0], [0, 0, -1.78]]}, {"site": "O3", "mean": -2.03, "tensor": [[-1.99, 0, 0], [0, -1.95, 0], [0, 0, -2.14]]}, {"site": "O4", "mean": -1.99, "tensor": [[-2.64, 0, 0], [0, -1.65, 0], [0, 0, -1.68]]}, {"site": "O5", "mean": -2.03, "tensor": [[-1.97, 0, 0], [0, -1.99, 0], [0, 0, -2.12]]}, {"site": "O6", "mean": -2.02, "tensor": [[-1.76, 0, 0], [0, -2.66, 0], [0, 0, -1.62]]}, {"site": "O7", "mean": -2.03, "tensor": [[-1.95, 0, 0], [0, -1.9, 0], [0, 0, -2.23]]}, {"site": "O8", "mean": -2.04, "tensor": [[-1.94, 0, 0], [0, -1.89, 0], [0, 0, -2.27]]}, {"site": "O9", "mean": -1.98, "tensor": [[-1.98, 0, 0], [0, -1.98, -0.02], [0, -0.01, -1.99]]}], "infrared_active_frequencies_cm-1": [169, 175, 182, 182, 228, 232, 242, 256, 269, 269, 278, 287, 289, 291, 293, 309, 331, 332, 333, 349, 351, 354, 356, 364, 375, 381, 389, 391, 399, 404, 407, 415, 416, 422, 427, 432, 435, 435, 445, 451, 451, 456, 468, 486, 498, 503, 508, 515, 535, 544, 550, 555, 570, 591, 608], "permittivity_that_each_adds": [0.04, 0.0, 0.0, 0.01, 0.0, 0.02, 0.01, 0.01, 0.01, 0.0, 0.0, 0.0, 0.08, 0.0, 0.0, 0.6, 0.02, 0.02, 0.05, 0.02, 0.05, 1.86, 0.08, 0.0, 0.03, 0.06, 0.03, 0.0, 1.82, 1.91, 0.01, 0.0, 0.01, 0.08, 0.01, 0.0, 0.0, 0.0, 0.06, 0.05, 0.03, 0.0, 0.05, 0.01, 0.0, 0.0, 0.05, 0.05, 0.08, 0.0, 0.01, 0.02, 0.0, 0.02, 0.0], "other_optical_frequencies_cm-1": [204, 207, 208, 217, 245, 256, 300, 307, 310, 317, 326, 328, 337, 342, 350, 363, 374, 374, 375, 396, 398, 407, 412, 421, 430, 435, 450, 458, 463, 468, 471, 495, 499, 499, 571, 602, 620, 634], "highest_polar_longitudinal_frequency_cm-1": 711}, "structure": {"cell": {"a": 4.196, "b": 8.417, "c": 8.572}, "sites": [["Mg", "1a", 0, 0, 0], ["Mg", "1e", 0, 0.5, 0], ["Mg", "2o", 0.5, 0.2503, 0], ["Mg", "2p", 0.5, 0.2521, 0.5], ["Mg", "2s", 0.5, 0, 0.2469], ["Mg", "2t", 0.5, 0.5, 0.2457], ["Mg", "4u", 0, 0.2511, 0.2476], ["Fe", "1c", 0, 0, 0.5], ["Cr", "1g", 0, 0.5, 0.5], ["O", "1b", 0.5, 0, 0], ["O", "1d", 0.5, 0, 0.5], ["O", "1f", 0.5, 0.5, 0], ["O", "1h", 0.5, 0.5, 0.5], ["O", "2m", 0, 0.2474, 0], ["O", "2n", 0, 0.2562, 0.5], ["O", "2q", 0, 0, 0.2452], ["O", "2r", 0, 0.5, 0.2346], ["O", "4v", 0.5, 0.2495, 0.2515]], "relaxed_in": "r²SCAN+U (U = 2.5 eV on Fe and 1 eV on Cr)", "starting_structure": "a calculated one from the Materials Project"}, "ground_state": {"method": "r²SCAN+U", "program": "dft", "energy_above_hull_meV_per_atom": 58, "magnetic_order": "antiferromagnetic"}, "notes_on_the_results": {"notes": ["Of the 7.29 that the ions add to the mean permittivity, 1.91 comes from the vibration at 404 cm⁻¹ (kinetic energy 59% O and 41% Mg), 1.86 from that at 354 cm⁻¹ (54% O and 46% Mg) and 1.82 from that at 399 cm⁻¹ (58% O and 42% Mg). The lowest vibration that adds 0.1 or more is at 309 cm⁻¹ (76% Mg and 17% O), and adds 0.60. The polar vibrations' mean frequency, weighted by what each adds and taken over inverse squares, is 376 cm⁻¹.", "The lowest optical vibration's kinetic energy is 55% Fe, 23% Mg and 16% O, and the highest one's 75% O and 25% Mg.", "Where the gap without exact exchange is narrow or closed, as it is here, HSE06's electronic permittivity can be far off.", "The structure's symmetry forbids piezoelectricity.", "For comparison, the crystal was relaxed again and calculated wholly in PBEsol, with a U of 2.8 eV on Cr and 3.5 eV on Fe. Its volume there is 0.5% larger. Its gap on the k-mesh is then 1.33 eV. That gives a mean electronic permittivity of 3.60 and a static one of 11.3, with the lowest vibration at 162 cm⁻¹. That relaxation, and any run in PBEsol with phonons or Berry phases, count in this record's times, but not in its values.", "The remaining notes are on the crystal's structure and ground state.", "The lowest calculated mixture of competing phases rests on the fitted energy of Fe, with which that metal's compounds are usually off by 0.1 eV for each of its atoms, and seldom by over 0.3. Alloys and other metal-rich compounds of Fe are left out in r²SCAN+U, and one of them might lower the mixture."]}, "run_times": {"this_property": ["r²SCAN+U finite-difference Γ-point phonons with their ground state (64 atoms, 36 k-points, spin-polarised): 1.8 h on 16 vCPUs (Intel Xeon).", "r²SCAN+U single point with Berry-phase polarisation, 49 runs (64 atoms, 5×5×5 k-mesh, spin-polarised): 78 s to 19 min each on 16 vCPUs, summing to 6.2 h.", "HSE06 single point, with its SCF unconverged (64 atoms, 3×3×3 k-mesh, spin-polarised): 12 min on 16 vCPUs (Intel Xeon).", "HSE06 single point (64 atoms, 3×3×3 k-mesh, spin-polarised): 3.4 h on 16 vCPUs (Intel Xeon).", "HSE06 DFPT permittivity and Born charges with their ground state (64 atoms, 3×3×3 k-mesh, further k-points of its own for the field's response, spin-polarised): 69 min on 32 vCPUs (Intel Xeon).", "PBEsol+U single point, 3 runs (64 atoms, spin-polarised): from 27 s to 87 s (both of those: 3×3×3 k-mesh) on 4 vCPUs, summing to 3.2 min.", "PBEsol+U search for the lowest filling of the orbitals (64 atoms, 6 k-points, spin-polarised, light settings): 50 s on 16 vCPUs (AMD EPYC).", "PBEsol+U relaxation (64 atoms, 3×3×3 k-mesh, spin-polarised, 6 steps): 66 s on 4 vCPUs (AMD EPYC 9R45).", "PBEsol+U single point with band energies, 2 runs (64 atoms, 90 k-points, spin-polarised): 4 s (bands at 11 k-points) and 5 s (bands at 47 k-points) on one H100 GPU.", "PBEsol+U single point with band energies (64 atoms, 90 k-points, bands at 23 k-points, spin-polarised): 99 s on 4 vCPUs (Intel Xeon 6975P-C).", "PBEsol+U DFPT Γ-point phonons, permittivity and Born charges with their ground state (64 atoms, 36 k-points, 48-point k-mesh for the field's response in a reduced basis, spin-polarised): 6.2 h on 32 vCPUs (Intel Xeon).", "Together these used 423 vCPU-hours and 9 s of an H100."]}}